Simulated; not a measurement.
{"series": "dissociative adsorption, as the cover of the other sites changes (reaction: SiH₃Cl(g) → SiH₂Cl* + H*; crystal: Ge; face: (001)-2×1; at the two atoms of one dimer (bare Ge and bare Ge))", "what_changes": "the cover of the other sites", "about": "These values are gathered from the members' own records, and the series may have further members that aren't given here. A pair of members is compared in the methods that have both. The methods disagree on it if two put it in opposite orders, each by more than any stated margin, and it's otherwise too close to tell if one is within that margin. Signs are counted likewise. A percentage is null where the mean size is within the margin. Agreement between methods doesn't show that they're right.", "quantities": [{"quantity": "the barrier from the lowest earlier minimum on the surface to the saddle, in eV", "methods_and_checks": [{"for": ["Cl", "H"], "about": "Plane-wave PAW DFT on slabs in the DFT code, with no zero-point terms. A learned potential proposed the structures, r²SCAN+rVV10 converged them, and any other method is a single point on those. This sort of step missed our check against measurements. Against 3 measured activation energies of hydrides' and HCl's sticking on Si(001) and Ge(001), with zero-point terms added and the lowest of our mechanisms for each, r²SCAN+rVV10 was off by 0.33 eV on average (98% of their mean size), and too low in each. On the same structures the error was 0.26 eV (77%) in HSE06-D3(BJ), 0.21 eV (62%) in rev-vdW-DF2, 0.19 eV (57%) in RPBE. An apparent activation energy of sticking is only a rough measure of the saddle's energy from the gas. RPBE has no dispersion term, so can put a state that dispersion binds, as it does a large adsorbed molecule, far too high. The methods' agreement is therefore also counted without it. A value “on a cluster” is a hybrid's on the slab, corrected to the named method on a cluster that is cut from it, and so isn't independent of that hybrid's."}, {"for": ["none"], "about": "Plane-wave PAW DFT on slabs in the DFT code, with no zero-point terms. A learned potential proposed the structures, r²SCAN+rVV10 converged them, and any other method is a single point on those. This sort of step missed our check against measurements. Against 3 measured activation energies of hydrides' and HCl's sticking on Si(001) and Ge(001), with zero-point terms added and the lowest of our mechanisms for each, r²SCAN+rVV10 was off by 0.33 eV on average (98% of their mean size), and too low in each. On the same structures the error was 0.26 eV (77%) in HSE06-D3(BJ), 0.21 eV (62%) in rev-vdW-DF2, 0.19 eV (57%) in RPBE. An apparent activation energy of sticking is only a rough measure of the saddle's energy from the gas. RPBE has no dispersion term, so can put a state that dispersion binds, as it does a large adsorbed molecule, far too high. The methods' agreement is therefore also counted without it."}], "members": [{"member": "Cl", "r²SCAN+rVV10": 0.66, "HSE06-D3(BJ)": 0.73, "rev-vdW-DF2": 0.84, "RPBE": 0.75, "ωB97M-V on a cluster": 0.96}, {"member": "H", "r²SCAN+rVV10": 0.4, "HSE06-D3(BJ)": 0.45, "rev-vdW-DF2": 0.59, "RPBE": 0.52, "ωB97M-V on a cluster": 0.68}, {"member": "none", "r²SCAN+rVV10": 0.41, "HSE06-D3(BJ)": 0.47, "rev-vdW-DF2": 0.54, "RPBE": 0.57}], "agreement": {"margin": 0.03, "all methods but RPBE and ωB97M-V on a cluster": {"on_each_member's_sign": {"agree": 3, "disagree": 0}, "on_each_pair's_order": {"agree": 2, "disagree": 0, "too_close_to_tell": 1}}, "all methods": {"on_each_member's_sign": {"agree": 3, "disagree": 0}, "on_each_pair's_order": {"agree": 2, "disagree": 1}}, "HSE06-D3(BJ) against r²SCAN+rVV10": {"on_each_member's_sign": {"agree": 3, "disagree": 0}, "on_each_pair's_order": {"agree": 2, "disagree": 0, "too_close_to_tell": 1}, "mean_difference": 0.06, "mean_absolute_difference_as_percent_of_the_mean_size": 12.2, "mean_absolute_difference_in_changes_between_members_as_percent_of_their_mean_size": 7.7}, "rev-vdW-DF2 against r²SCAN+rVV10": {"on_each_member's_sign": {"agree": 3, "disagree": 0}, "on_each_pair's_order": {"agree": 2, "disagree": 0, "too_close_to_tell": 1}, "mean_difference": 0.167, "mean_absolute_difference_as_percent_of_the_mean_size": 34.0, "mean_absolute_difference_in_changes_between_members_as_percent_of_their_mean_size": 23.1}, "RPBE against r²SCAN+rVV10": {"on_each_member's_sign": {"agree": 3, "disagree": 0}, "on_each_pair's_order": {"agree": 2, "disagree": 0, "too_close_to_tell": 1}, "mean_difference": 0.123, "mean_absolute_difference_as_percent_of_the_mean_size": 25.2, "mean_absolute_difference_in_changes_between_members_as_percent_of_their_mean_size": 26.9}, "ωB97M-V on a cluster against r²SCAN+rVV10": {"on_each_member's_sign": {"agree": 2, "disagree": 0}, "on_each_pair's_order": {"agree": 1, "disagree": 0}, "mean_difference": 0.29, "mean_absolute_difference_as_percent_of_the_mean_size": 54.7, "mean_absolute_difference_in_changes_between_members_as_percent_of_their_mean_size": 7.7}}}, {"quantity": "the largest rise on the whole way from the reactants to the products, any desorption included, in eV", "methods_and_checks": [{"for": ["Cl", "H"], "about": "Plane-wave PAW DFT on slabs in the DFT code, with no zero-point terms. A learned potential proposed the structures, r²SCAN+rVV10 converged them, and any other method is a single point on those. This sort of step missed our check against measurements. Against 3 measured activation energies of hydrides' and HCl's sticking on Si(001) and Ge(001), with zero-point terms added and the lowest of our mechanisms for each, r²SCAN+rVV10 was off by 0.33 eV on average (98% of their mean size), and too low in each. On the same structures the error was 0.26 eV (77%) in HSE06-D3(BJ), 0.21 eV (62%) in rev-vdW-DF2, 0.19 eV (57%) in RPBE. An apparent activation energy of sticking is only a rough measure of the saddle's energy from the gas. RPBE has no dispersion term, so can put a state that dispersion binds, as it does a large adsorbed molecule, far too high. The methods' agreement is therefore also counted without it. A value “on a cluster” is a hybrid's on the slab, corrected to the named method on a cluster that is cut from it, and so isn't independent of that hybrid's."}, {"for": ["none"], "about": "Plane-wave PAW DFT on slabs in the DFT code, with no zero-point terms. A learned potential proposed the structures, r²SCAN+rVV10 converged them, and any other method is a single point on those. This sort of step missed our check against measurements. Against 3 measured activation energies of hydrides' and HCl's sticking on Si(001) and Ge(001), with zero-point terms added and the lowest of our mechanisms for each, r²SCAN+rVV10 was off by 0.33 eV on average (98% of their mean size), and too low in each. On the same structures the error was 0.26 eV (77%) in HSE06-D3(BJ), 0.21 eV (62%) in rev-vdW-DF2, 0.19 eV (57%) in RPBE. An apparent activation energy of sticking is only a rough measure of the saddle's energy from the gas. RPBE has no dispersion term, so can put a state that dispersion binds, as it does a large adsorbed molecule, far too high. The methods' agreement is therefore also counted without it."}], "members": [{"member": "Cl", "r²SCAN+rVV10": 0.66, "HSE06-D3(BJ)": 0.73, "rev-vdW-DF2": 0.84, "RPBE": 0.75, "ωB97M-V on a cluster": 0.96}, {"member": "H", "r²SCAN+rVV10": 0.4, "HSE06-D3(BJ)": 0.45, "rev-vdW-DF2": 0.59, "RPBE": 0.6, "ωB97M-V on a cluster": 0.68}, {"member": "none", "r²SCAN+rVV10": 0.41, "HSE06-D3(BJ)": 0.47, "rev-vdW-DF2": 0.54, "RPBE": 0.64}], "agreement": {"margin": 0.03, "all methods but RPBE and ωB97M-V on a cluster": {"on_each_member's_sign": {"agree": 3, "disagree": 0}, "on_each_pair's_order": {"agree": 2, "disagree": 0, "too_close_to_tell": 1}}, "all methods": {"on_each_member's_sign": {"agree": 3, "disagree": 0}, "on_each_pair's_order": {"agree": 2, "disagree": 1}}, "HSE06-D3(BJ) against r²SCAN+rVV10": {"on_each_member's_sign": {"agree": 3, "disagree": 0}, "on_each_pair's_order": {"agree": 2, "disagree": 0, "too_close_to_tell": 1}, "mean_difference": 0.06, "mean_absolute_difference_as_percent_of_the_mean_size": 12.2, "mean_absolute_difference_in_changes_between_members_as_percent_of_their_mean_size": 7.7}, "rev-vdW-DF2 against r²SCAN+rVV10": {"on_each_member's_sign": {"agree": 3, "disagree": 0}, "on_each_pair's_order": {"agree": 2, "disagree": 0, "too_close_to_tell": 1}, "mean_difference": 0.167, "mean_absolute_difference_as_percent_of_the_mean_size": 34.0, "mean_absolute_difference_in_changes_between_members_as_percent_of_their_mean_size": 23.1}, "RPBE against r²SCAN+rVV10": {"on_each_member's_sign": {"agree": 3, "disagree": 0}, "on_each_pair's_order": {"agree": 2, "disagree": 0, "too_close_to_tell": 1}, "mean_difference": 0.173, "mean_absolute_difference_as_percent_of_the_mean_size": 35.4, "mean_absolute_difference_in_changes_between_members_as_percent_of_their_mean_size": 53.8}, "ωB97M-V on a cluster against r²SCAN+rVV10": {"on_each_member's_sign": {"agree": 2, "disagree": 0}, "on_each_pair's_order": {"agree": 1, "disagree": 0}, "mean_difference": 0.29, "mean_absolute_difference_as_percent_of_the_mean_size": 54.7, "mean_absolute_difference_in_changes_between_members_as_percent_of_their_mean_size": 7.7}}}, {"quantity": "the saddle's energy from the gas, in eV", "methods_and_checks": [{"for": ["Cl", "H"], "about": "Plane-wave PAW DFT on slabs in the DFT code, with no zero-point terms. A learned potential proposed the structures, r²SCAN+rVV10 converged them, and any other method is a single point on those. This sort of step missed our check against measurements. Against 3 measured activation energies of hydrides' and HCl's sticking on Si(001) and Ge(001), with zero-point terms added and the lowest of our mechanisms for each, r²SCAN+rVV10 was off by 0.33 eV on average (98% of their mean size), and too low in each. On the same structures the error was 0.26 eV (77%) in HSE06-D3(BJ), 0.21 eV (62%) in rev-vdW-DF2, 0.19 eV (57%) in RPBE. An apparent activation energy of sticking is only a rough measure of the saddle's energy from the gas. RPBE has no dispersion term, so can put a state that dispersion binds, as it does a large adsorbed molecule, far too high. The methods' agreement is therefore also counted without it. A value “on a cluster” is a hybrid's on the slab, corrected to the named method on a cluster that is cut from it, and so isn't independent of that hybrid's."}, {"for": ["none"], "about": "Plane-wave PAW DFT on slabs in the DFT code, with no zero-point terms. A learned potential proposed the structures, r²SCAN+rVV10 converged them, and any other method is a single point on those. This sort of step missed our check against measurements. Against 3 measured activation energies of hydrides' and HCl's sticking on Si(001) and Ge(001), with zero-point terms added and the lowest of our mechanisms for each, r²SCAN+rVV10 was off by 0.33 eV on average (98% of their mean size), and too low in each. On the same structures the error was 0.26 eV (77%) in HSE06-D3(BJ), 0.21 eV (62%) in rev-vdW-DF2, 0.19 eV (57%) in RPBE. An apparent activation energy of sticking is only a rough measure of the saddle's energy from the gas. RPBE has no dispersion term, so can put a state that dispersion binds, as it does a large adsorbed molecule, far too high. The methods' agreement is therefore also counted without it."}], "members": [{"member": "Cl", "r²SCAN+rVV10": -0.06, "HSE06-D3(BJ)": -0.1, "rev-vdW-DF2": 0.18, "RPBE": 0.7, "ωB97M-V on a cluster": 0.12}, {"member": "H", "r²SCAN+rVV10": 0.0, "HSE06-D3(BJ)": -0.05, "rev-vdW-DF2": 0.22, "RPBE": 0.6, "ωB97M-V on a cluster": 0.16}, {"member": "none", "r²SCAN+rVV10": 0.04, "HSE06-D3(BJ)": 0.01, "rev-vdW-DF2": 0.24, "RPBE": 0.64}], "agreement": {"margin": 0.03, "all methods but RPBE and ωB97M-V on a cluster": {"on_each_member's_sign": {"agree": 0, "disagree": 2, "too_close_to_tell": 1}, "on_each_pair's_order": {"agree": 2, "disagree": 0, "too_close_to_tell": 1}}, "all methods": {"on_each_member's_sign": {"agree": 0, "disagree": 2, "too_close_to_tell": 1}, "on_each_pair's_order": {"agree": 0, "disagree": 2, "too_close_to_tell": 1}}, "HSE06-D3(BJ) against r²SCAN+rVV10": {"on_each_member's_sign": {"agree": 1, "disagree": 0, "too_close_to_tell": 2}, "on_each_pair's_order": {"agree": 3, "disagree": 0}, "mean_difference": -0.04, "mean_absolute_difference_as_percent_of_the_mean_size": 120.0, "mean_absolute_difference_in_changes_between_members_as_percent_of_their_mean_size": 20.0}, "rev-vdW-DF2 against r²SCAN+rVV10": {"on_each_member's_sign": {"agree": 1, "disagree": 1, "too_close_to_tell": 1}, "on_each_pair's_order": {"agree": 2, "disagree": 0, "too_close_to_tell": 1}, "mean_difference": 0.22, "mean_absolute_difference_as_percent_of_the_mean_size": 660.0, "mean_absolute_difference_in_changes_between_members_as_percent_of_their_mean_size": 40.0}, "RPBE against r²SCAN+rVV10": {"on_each_member's_sign": {"agree": 1, "disagree": 1, "too_close_to_tell": 1}, "on_each_pair's_order": {"agree": 1, "disagree": 2}, "mean_difference": 0.653, "mean_absolute_difference_as_percent_of_the_mean_size": 1960.0, "mean_absolute_difference_in_changes_between_members_as_percent_of_their_mean_size": 160.0}, "ωB97M-V on a cluster against r²SCAN+rVV10": {"on_each_member's_sign": {"agree": 0, "disagree": 1, "too_close_to_tell": 1}, "on_each_pair's_order": {"agree": 1, "disagree": 0}, "mean_difference": 0.17, "mean_absolute_difference_as_percent_of_the_mean_size": null, "mean_absolute_difference_in_changes_between_members_as_percent_of_their_mean_size": 33.3}}}, {"quantity": "the adsorption energy, in eV", "methods_and_checks": [{"for": ["Cl", "H"], "about": "Plane-wave PAW DFT on slabs in the DFT code, with no zero-point terms. A learned potential proposed the structures, r²SCAN+rVV10 converged them, and any other method is a single point on those. This sort of step missed our check against measurements. Against 3 measured activation energies of hydrides' and HCl's sticking on Si(001) and Ge(001), with zero-point terms added and the lowest of our mechanisms for each, r²SCAN+rVV10 was off by 0.33 eV on average (98% of their mean size), and too low in each. On the same structures the error was 0.26 eV (77%) in HSE06-D3(BJ), 0.21 eV (62%) in rev-vdW-DF2, 0.19 eV (57%) in RPBE. An apparent activation energy of sticking is only a rough measure of the saddle's energy from the gas. RPBE has no dispersion term, so can put a state that dispersion binds, as it does a large adsorbed molecule, far too high. The methods' agreement is therefore also counted without it. A value “on a cluster” is a hybrid's on the slab, corrected to the named method on a cluster that is cut from it, and so isn't independent of that hybrid's."}, {"for": ["none"], "about": "Plane-wave PAW DFT on slabs in the DFT code, with no zero-point terms. A learned potential proposed the structures, r²SCAN+rVV10 converged them, and any other method is a single point on those. This sort of step missed our check against measurements. Against 3 measured activation energies of hydrides' and HCl's sticking on Si(001) and Ge(001), with zero-point terms added and the lowest of our mechanisms for each, r²SCAN+rVV10 was off by 0.33 eV on average (98% of their mean size), and too low in each. On the same structures the error was 0.26 eV (77%) in HSE06-D3(BJ), 0.21 eV (62%) in rev-vdW-DF2, 0.19 eV (57%) in RPBE. An apparent activation energy of sticking is only a rough measure of the saddle's energy from the gas. RPBE has no dispersion term, so can put a state that dispersion binds, as it does a large adsorbed molecule, far too high. The methods' agreement is therefore also counted without it."}], "members": [{"member": "Cl", "r²SCAN+rVV10": -0.72, "HSE06-D3(BJ)": -0.83, "rev-vdW-DF2": -0.67, "RPBE": -0.05, "ωB97M-V on a cluster": -0.84}, {"member": "H", "r²SCAN+rVV10": -0.4, "HSE06-D3(BJ)": -0.5, "rev-vdW-DF2": -0.37, "RPBE": 0.08, "ωB97M-V on a cluster": -0.52}, {"member": "none", "r²SCAN+rVV10": -0.37, "HSE06-D3(BJ)": -0.46, "rev-vdW-DF2": -0.29, "RPBE": 0.07}], "agreement": {"margin": 0.03, "all methods but RPBE and ωB97M-V on a cluster": {"on_each_member's_sign": {"agree": 3, "disagree": 0}, "on_each_pair's_order": {"agree": 2, "disagree": 0, "too_close_to_tell": 1}}, "all methods": {"on_each_member's_sign": {"agree": 1, "disagree": 2}, "on_each_pair's_order": {"agree": 2, "disagree": 0, "too_close_to_tell": 1}}, "HSE06-D3(BJ) against r²SCAN+rVV10": {"on_each_member's_sign": {"agree": 3, "disagree": 0}, "on_each_pair's_order": {"agree": 2, "disagree": 0, "too_close_to_tell": 1}, "mean_difference": -0.1, "mean_absolute_difference_as_percent_of_the_mean_size": 20.1, "mean_absolute_difference_in_changes_between_members_as_percent_of_their_mean_size": 5.7}, "rev-vdW-DF2 against r²SCAN+rVV10": {"on_each_member's_sign": {"agree": 3, "disagree": 0}, "on_each_pair's_order": {"agree": 2, "disagree": 0, "too_close_to_tell": 1}, "mean_difference": 0.0533, "mean_absolute_difference_as_percent_of_the_mean_size": 10.7, "mean_absolute_difference_in_changes_between_members_as_percent_of_their_mean_size": 14.3}, "RPBE against r²SCAN+rVV10": {"on_each_member's_sign": {"agree": 1, "disagree": 2}, "on_each_pair's_order": {"agree": 2, "disagree": 0, "too_close_to_tell": 1}, "mean_difference": 0.53, "mean_absolute_difference_as_percent_of_the_mean_size": 106.7, "mean_absolute_difference_in_changes_between_members_as_percent_of_their_mean_size": 65.7}, "ωB97M-V on a cluster against r²SCAN+rVV10": {"on_each_member's_sign": {"agree": 2, "disagree": 0}, "on_each_pair's_order": {"agree": 1, "disagree": 0}, "mean_difference": -0.12, "mean_absolute_difference_as_percent_of_the_mean_size": 21.4, "mean_absolute_difference_in_changes_between_members_as_percent_of_their_mean_size": 0.0}}}, {"quantity": "the reaction energy, in eV", "methods_and_checks": [{"for": ["Cl", "H"], "about": "Plane-wave PAW DFT on slabs in the DFT code, with no zero-point terms. A learned potential proposed the structures, r²SCAN+rVV10 converged them, and any other method is a single point on those. This sort of step missed our check against measurements. Against 3 measured activation energies of hydrides' and HCl's sticking on Si(001) and Ge(001), with zero-point terms added and the lowest of our mechanisms for each, r²SCAN+rVV10 was off by 0.33 eV on average (98% of their mean size), and too low in each. On the same structures the error was 0.26 eV (77%) in HSE06-D3(BJ), 0.21 eV (62%) in rev-vdW-DF2, 0.19 eV (57%) in RPBE. An apparent activation energy of sticking is only a rough measure of the saddle's energy from the gas. RPBE has no dispersion term, so can put a state that dispersion binds, as it does a large adsorbed molecule, far too high. The methods' agreement is therefore also counted without it. A value “on a cluster” is a hybrid's on the slab, corrected to the named method on a cluster that is cut from it, and so isn't independent of that hybrid's."}, {"for": ["none"], "about": "Plane-wave PAW DFT on slabs in the DFT code, with no zero-point terms. A learned potential proposed the structures, r²SCAN+rVV10 converged them, and any other method is a single point on those. This sort of step missed our check against measurements. Against 3 measured activation energies of hydrides' and HCl's sticking on Si(001) and Ge(001), with zero-point terms added and the lowest of our mechanisms for each, r²SCAN+rVV10 was off by 0.33 eV on average (98% of their mean size), and too low in each. On the same structures the error was 0.26 eV (77%) in HSE06-D3(BJ), 0.21 eV (62%) in rev-vdW-DF2, 0.19 eV (57%) in RPBE. An apparent activation energy of sticking is only a rough measure of the saddle's energy from the gas. RPBE has no dispersion term, so can put a state that dispersion binds, as it does a large adsorbed molecule, far too high. The methods' agreement is therefore also counted without it."}], "members": [{"member": "Cl", "r²SCAN+rVV10": -1.79, "HSE06-D3(BJ)": -1.89, "rev-vdW-DF2": -1.35, "RPBE": -0.78, "ωB97M-V on a cluster": -1.84}, {"member": "H", "r²SCAN+rVV10": -1.76, "HSE06-D3(BJ)": -1.87, "rev-vdW-DF2": -1.36, "RPBE": -0.95, "ωB97M-V on a cluster": -1.84}, {"member": "none", "r²SCAN+rVV10": -1.64, "HSE06-D3(BJ)": -1.73, "rev-vdW-DF2": -1.27, "RPBE": -0.81}], "agreement": {"margin": 0.03, "all methods but RPBE and ωB97M-V on a cluster": {"on_each_member's_sign": {"agree": 3, "disagree": 0}, "on_each_pair's_order": {"agree": 2, "disagree": 0, "too_close_to_tell": 1}}, "all methods": {"on_each_member's_sign": {"agree": 3, "disagree": 0}, "on_each_pair's_order": {"agree": 1, "disagree": 0, "too_close_to_tell": 2}}, "HSE06-D3(BJ) against r²SCAN+rVV10": {"on_each_member's_sign": {"agree": 3, "disagree": 0}, "on_each_pair's_order": {"agree": 2, "disagree": 0, "too_close_to_tell": 1}, "mean_difference": -0.1, "mean_absolute_difference_as_percent_of_the_mean_size": 5.8, "mean_absolute_difference_in_changes_between_members_as_percent_of_their_mean_size": 13.3}, "rev-vdW-DF2 against r²SCAN+rVV10": {"on_each_member's_sign": {"agree": 3, "disagree": 0}, "on_each_pair's_order": {"agree": 2, "disagree": 0, "too_close_to_tell": 1}, "mean_difference": 0.403, "mean_absolute_difference_as_percent_of_the_mean_size": 23.3, "mean_absolute_difference_in_changes_between_members_as_percent_of_their_mean_size": 46.7}, "RPBE against r²SCAN+rVV10": {"on_each_member's_sign": {"agree": 3, "disagree": 0}, "on_each_pair's_order": {"agree": 1, "disagree": 0, "too_close_to_tell": 2}, "mean_difference": 0.883, "mean_absolute_difference_as_percent_of_the_mean_size": 51.1, "mean_absolute_difference_in_changes_between_members_as_percent_of_their_mean_size": 133.3}, "ωB97M-V on a cluster against r²SCAN+rVV10": {"on_each_member's_sign": {"agree": 2, "disagree": 0}, "on_each_pair's_order": {"agree": 0, "disagree": 0, "too_close_to_tell": 1}, "mean_difference": -0.065, "mean_absolute_difference_as_percent_of_the_mean_size": 3.7, "mean_absolute_difference_in_changes_between_members_as_percent_of_their_mean_size": 100.0}}}]}